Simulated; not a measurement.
{"formula": "ZnF2", "space_group": "P4_2/mnm", "property": "the optical frequencies, with the atoms that move in each", "method": {"name": "lattice dynamics at Γ, starting from the crystal as relaxed in HSE06", "program": "our DFT code", "run_in": "HSE06", "as_run": ["Our DFT code calculated the vibrations at Γ by perturbation theory in HSE06, for the relaxed crystal."], "in_general": "The harmonic frequencies at the zone centre of the primitive cell are calculated in the ground state's own method and magnetic order, for a metal or an insulator. They leave out the longitudinal shift, anharmonicity and the rest of the zone, so they can't show that a crystal is stable. Against 15 or more crystals' measurements, r²SCAN's and HSE06's highest frequency was typically 2 or 3% off, more if soft. Our DFT code gives the force constants, or VASP the forces on displaced atoms, from which our own scripts take them. The scripts impose the crystal's symmetry and the acoustic sum rule, and find the modes."}, "notes": ["Our DFT code calculated the vibrations at Γ by perturbation theory in HSE06, for the relaxed crystal."], "structure": {"cell": {"a": 4.74, "c": 3.143}, "sites": [["Zn", "2a", 0, 0, 0], ["F", "4f", 0.3041, 0.3041, 0]], "relaxed_in": "HSE06", "starting_structure": "a measured one from the Crystallography Open Database"}, "values": {"lowest_optical_vibration_at_Γ_in_cm⁻¹": 76, "highest_vibration_at_Γ_without_the_longitudinal_shift_in_cm⁻¹": 511}, "notes_on_the_results": {"notes": ["Optical vibrations at Γ in cm⁻¹, each with the element that has the largest share of its kinetic energy: 76 (100% F), 121 (85% Zn), 172 (×2, 72% F), 239 (×2, 100% F), 239 (×2, 98% Zn), 257 (100% F), 286 (63% F), 330 (100% F), 348 (85% F), 367 (×2, 89% F), 511 (100% F). In a polar crystal these are the transverse frequencies.", "Each element's frequency in cm⁻¹, if one of its atoms moved in every primitive cell, all in step, with the other atoms held, as a root mean square over sites and directions: Zn 191 and F 288. That leaves out the forces between an atom and its own copies, the nearest 3.1 Å away, so an atom that moved alone could be far faster. The root mean square of all the frequencies at Γ, with the three acoustic ones as zero, is 260 cm⁻¹."]}, "run_times": {"this_calculation": ["Our DFT code, HSE06 DFPT Γ-point phonons with their ground state (6 atoms, 128 k-points): 2.2 min on 16 vCPUs (AMD EPYC)."]}}